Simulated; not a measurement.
{"step": "Ti(N(CH3)2)2(NH)* → Ti(N(CH3)2)2* + NH*", "face": "TiN(100)", "about": "Part of a network of reactions for the thermal atomic layer deposition of TiN on itself. The slab was cut from the crystal at rev-vdW-DF2's lattice (a = 4.230 Å), and is 6.4 Å thick, with its lowest 50% of atoms held and N and Ti outermost. In rev-vdW-DF2 it had the lowest surface energy of 6 endings with the film's own formula, of 6 low-index faces that aren't polar, each in its smallest cell. In rev-vdW-DF2's tests of this slab with Cl, CO and an adatom, a finer k-mesh than the energies' moved an energy of adsorption by up to 0.03 eV (1.4%), a wider cell (where the site was the same) by 0.010 eV (0.5%), and more held layers by 0.12 eV (6.2%), where the percentages are of those energies' mean size. Its low work function can bring the program's warning of density in the vacuum, but 7.5 Å more vacuum moved the energies of NH₃, NH₂ and Br by under 0.001 eV (0.1% of their binding). Vibrations are taken on a rigid slab, so by the reduced mass the stretch of a bond to one of its N, other than H's, can be a quarter or more too low.", "method": "Plane-wave PAW DFT in our DFT code. rev-vdW-DF2 made the structures and vibrations, from starts that learned potentials proposed, and r²SCAN+rVV10, optB88-vdW and RPBE are single points on those structures. optB88-vdW is close kin to rev-vdW-DF2, so their agreement shows little, and RPBE has no dispersion, so it binds large fragments too weakly. A star marks what is adsorbed. Each fragment is alone in its cell on a clean face, where a film that grows is crowded and rough. Energies are electronic, with no zero-point energy unless they say so. The slab is Ti48N48, with its lowest 48 atoms held, in a cell of 1.07 nm² by 25 Å, with a dipole correction. Its k-mesh is 2×2 shifted for structures and 3×3 for energies, which are extrapolated from a Gaussian smearing of 0.2 eV. Each energy had a search for lower electronic states. rev-vdW-DF2's also tested for a magnet, and the other methods have spin only where it found one. Wavenumbers are with the slab held still, so by the reduced mass the stretch of a bond to one of its atoms is too low, by up to about half where that atom is much the lighter. Reactants and products are each at their lowest found, and apart, from runs that aren't among those timed here. Atoms count as bonded within 1.22 times the sum of their covalent radii plus 0.1 Å, and hollows of different stacking aren't told apart.", "search": "The learned potential PET-MAD began 18 scans and 40 guesses with the bonds half made, and refined the lowest, which it also tried at 24 other places. Another learned potential climbed from 32 copies of the lowest tops. DFT tried 2 of the lowest paths, and a lower one may exist. Moves between sites and conformers are taken to be faster than the step. One calculator jumped between all these structures, which is the likely cause of any warning on its trajectory's energy.", "known_errors": ["Against 15 barriers of small molecules on Ru, Rh, Ir and NiAl, derived from measurements (three are those of functionals that match molecular beams, one of them RPBE), the mean absolute error was 0.41 eV (46% of the mean size) in rev-vdW-DF2, 0.50 (55%) in r²SCAN+rVV10, 0.35 (39%) in optB88-vdW and 0.16 (18%) in RPBE. On average rev-vdW-DF2 put the 7 from the gas 0.56 eV (77%) too low, the 5 splittings on the surface 0.29 eV (31%) too low and the 3 recombinations 0.28 eV (22%) too high. In rev-vdW-DF2, 29 differences between them of over 0.2 eV (0.87 on average) were 58% off, and 86% had the right sign. So rev-vdW-DF2 missed our pass mark (0.2 eV and 25%, with differences under 50% off and 85% right in sign). RPBE met it. Trends between faces are barely tested. No measured case had a halogen, a precursor or a large ligand, or was on Mo or a silicide.", "In all 26 whole reactions that were checked against tabulated enthalpies (of metal halides, carbonyls and RuO₄), all four methods put the way from the gaseous precursor to the film too far uphill, by a mean 1.6 to 1.9 eV a molecule (47% to 57% of the mean size). Their spread doesn't show this error, and how it's shared among the steps is unknown.", "A random 162 steps were searched again on PET-MAD alone, about three times as hard and from another seed. In rev-vdW-DF2 its top was over 0.1 eV lower (about 14% of a typical barrier) in 24, and that much higher in 11. Only 10 of the lower ones were converged saddles that lead to the products, and those were at most 0.5 eV lower.", "As a test of the program alone, VASP made r²SCAN+rVV10 single points on the same structures for 1099 steps of smaller fragments without spin. Its barriers differed from our DFT code's by a mean 0.004 eV (0.6% of their mean size), and by at most 0.03."], "outcome": "The top is a saddle that was converged on DFT's forces, with a negative curvature along its mode. DFT relaxations from its two sides gave the structures before and after it. Those could stop at 0.05 eV/Å, so either may be a shelf and no true minimum.", "top_above_the_reactants_eV": {"rev-vdW-DF2": 2.59, "r²SCAN+rVV10": 2.58, "optB88-vdW": 2.54, "RPBE": 2.62, "range": "0.08 eV, 3% of their mean size (0.05 eV without RPBE)"}, "reaction_energy_eV": {"rev-vdW-DF2": 2.02, "r²SCAN+rVV10": 1.95, "optB88-vdW": 1.93, "RPBE": 1.79, "range": "0.23 eV, 12% of their mean size (0.09 eV without RPBE)", "signs": "agree"}, "rates": {"about": "By transition-state theory, at kT/h over the highest in free energy of the top and the two sides, with no tunnelling, diffusion or count of equivalent paths. Where two fragments meet, a constant is per site, and is to be multiplied by both coverages. The adsorbate's atoms vibrate harmonically on a rigid slab, with imaginary modes and those under 50 cm⁻¹ raised to that, which understates the entropy of what is loosely bound.", "°C": [200, 300, 400], "forward": {"rev-vdW-DF2_zero_point_change_to_the_top_eV": -0.01, "rev-vdW-DF2_prefactor_over_the_top_at_300_°C_per_s": "3.1e+12", "log10_rate_constant_per_s": {"rev-vdW-DF2": [-14.9, -10.1, -6.8], "r²SCAN+rVV10": [-14.9, -10.1, -6.7], "optB88-vdW": [-14.4, -9.7, -6.4], "RPBE": [-15.3, -10.5, -7.1], "range": [0.9, 0.8, 0.7], "range_without_RPBE": [0.5, 0.4, 0.4]}}, "backward": {"rev-vdW-DF2_zero_point_change_to_the_top_eV": 0.0, "rev-vdW-DF2_prefactor_over_the_top_at_300_°C_per_s": "1.3e+12", "log10_rate_constant_per_s": {"rev-vdW-DF2": [6.2, 7.2, 7.9], "r²SCAN+rVV10": [5.4, 6.6, 7.4], "optB88-vdW": [5.7, 6.8, 7.6], "RPBE": [3.3, 4.8, 5.9], "range": [2.9, 2.4, 2.0], "range_without_RPBE": [0.8, 0.6, 0.5]}}}, "in_rev-vdW-DF2": {"apart": {"Ti(N(CH3)2)2(NH)*": "Ti to 1 N and 4 Ti; N to 1 Ti (×3)", "Ti(N(CH3)2)2*": "Ti to 1 N and 4 Ti; N to 1 Ti (×2)", "NH*": "N to 1 Ti"}, "along_the_path": {"before": {"eV_against_the_top_on_the_structures_mesh": -2.63, "parting_Ti1–N20_Å": 1.78, "bonded": "Ti to 1 N and 4 Ti; N to 1 Ti (×3)"}, "top": {"eV_against_the_top_on_the_structures_mesh": 0.0, "parting_Ti1–N20_Å": 3.29, "bonded": "Ti to 1 N and 4 Ti; N to 1 Ti (×2); N to 2 Ti"}, "after": {"eV_against_the_top_on_the_structures_mesh": -0.01, "parting_Ti1–N20_Å": 3.54, "bonded": "Ti to 1 N and 4 Ti; N to 1 Ti (×2); N to 2 Ti"}}, "at_the_top": {"bonds_to_the_slab_Å": {"Ti1–N(s)": [1.88], "Ti1–Ti(s)": [2.74, 2.89, 2.93, 3.15], "N6–Ti(s)": [2.32], "N15–Ti(s)": [2.32], "N20–Ti(s)": [1.95, 2.26]}, "own_bonds_Å": {"Ti1–N6": 2.07, "C2–N6": 1.48, "N6–C7": 1.47, "Ti1–N15": 2.06, "C11–N15": 1.46, "N15–C16": 1.47}, "bader_charge_e": -0.81, "bader_charges_e": {"Ti1": 1.4, "C2": 0.26, "N6": -1.18, "C7": 0.32, "C11": 0.32, "N15": -1.18, "C16": 0.29, "N20": -1.22}, "work_function_eV": {"clean": 3.17, "with_it": 3.09}, "d_band_centre_of_the_bonded_atoms_when_clean_eV": 0.79, "largest_move_of_a_slab_atom_Å": 0.35, "wavenumbers_cm-1": "40i 46 92 92 120 134 145 162 183 203 227 235 242 258 266 285 287 311 369 374 398 493 497 515 620 683 888 903 1027 1028 1057 1064 1093 1109 1111 1112 1203 1207 1373 1374 1396 1398 1404 1409 1425 1434 1438 1449 1452 1455 2790 2828 2830 2833 2879 2887 2889 2892 2936 2946 2999 3014 3264", "structure_Å": "Ti1 0.00 0.00 1.88; C2 2.91 -0.14 2.88; H3 3.93 0.23 2.63; H4 2.78 -1.18 2.52; H5 2.83 -0.14 3.98; N6 1.89 0.73 2.28; C7 2.03 2.06 2.88; H8 1.97 2.01 3.98; H9 1.25 2.75 2.51; H10 3.02 2.51 2.63; C11 -2.88 0.86 2.93; H12 -3.95 0.60 2.78; H13 -2.70 0.91 4.02; H14 -2.69 1.85 2.50; N15 -2.01 -0.14 2.30; C16 -2.19 -1.44 2.97; H17 -3.18 -1.88 2.75; H18 -1.43 -2.16 2.63; H19 -2.12 -1.33 4.07; N20 1.69 -2.82 1.71; H21 1.19 -3.55 2.23; Ti(s) -0.54 2.39 -0.11; Ti(s) -2.23 -0.21 -0.01; Ti(s) 0.40 -1.99 0.04; Ti(s) 2.05 0.69 -0.04; N(s) -0.08 0.20 0.01; Ti(s) 2.72 -3.47 0.19"}}, "run_times": ["a search for a fragment's poses with the learned potential PET-MAD (117 atoms): 815 s on 16 vCPUs (AMD EPYC).", "a search for a step's saddles with the learned potential PET-MAD (117 atoms): 2,782 s on 16 vCPUs (AMD EPYC).", "rev-vdW-DF2 search for a saddle and its ends in our DFT code, with the learned potential PET-MAD choosing the steps (117 atoms): 2,609 s on 16 vCPUs (Intel Xeon).", "rev-vdW-DF2 relaxation of a slab in our DFT code (96 atoms): 72 s on 16 vCPUs (Intel Xeon).", "rev-vdW-DF2 single point on a slab in our DFT code, with a search for lower electronic states, 2 runs (96 atoms): 53 to 339 s each on 16 vCPUs (AMD EPYC, Intel Xeon).", "r²SCAN+rVV10 single point on a slab in our DFT code, with a search for lower electronic states, 2 runs (96 to 117 atoms): 141 to 570 s each on 16 vCPUs (AMD EPYC, Intel Xeon).", "optB88-vdW single point on a slab in our DFT code, with a search for lower electronic states, 2 runs (96 to 117 atoms): 53 to 126 s each on 16 vCPUs (AMD EPYC, Intel Xeon).", "RPBE single point on a slab in our DFT code, with a search for lower electronic states, 2 runs (96 to 117 atoms): 121 to 125 s each on 16 vCPUs (Intel Xeon).", "searches for saddles and their ends with a learned potential, and not DFT (117 atoms): 47 s on one shared H100.", "rev-vdW-DF2 single point on a slab in our DFT code, with a search for lower electronic states (117 atoms): 793 s on 32 vCPUs (Intel Xeon).", "rev-vdW-DF2 force constants of an adsorbate by finite differences in our DFT code, 4 runs (117 atoms): 1,129 to 2,649 s each on 16 vCPUs (Intel Xeon)."]}